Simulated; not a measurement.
{"formula": "CuMg2GaS4", "space_group": "I-42m", "property": "dielectric response", "method": {"name": "r²SCAN perturbation theory, at 0 K", "program": "dft"}, "notes": ["Our six compounds of Cu had electronic permittivities 15 to 38% too high.", "The indices and the reflectance, at normal incidence, hold well below the gap and above the vibrations, and the polarisability is by Clausius and Mossotti's relation. A single permittivity is a mean over directions, and the single index and the reflectance follow from the mean electronic permittivity. The principal indices are listed lowest first, and the birefringence is their spread.", "Tensors have x along a and y in the plane of a and b, and a Born tensor is that of the atom at its site's listed position, with a row for each direction of the field.", "The listed frequencies are harmonic, at Γ and transverse, with each degenerate set given once. Stability away from Γ wasn't calculated.", "The static permittivity is for a cell that keeps its shape, so it leaves out any part from a piezoelectric strain.", "The remaining notes are on the crystal's structure and ground state.", "r²SCAN puts Cu's and Ag's filled d levels too high, so such a compound's gap is typically 0.6 to 1.1 eV too narrow, and can close."], "caution": "Some of these results are doubtful; see the notes after them.", "values": {"static_permittivity": 7.62, "electronic_permittivity": 5.21, "ionic_permittivity": 2.41, "refractive_index": 2.28, "principal_refractive_indices": [2.214, 2.317, 2.317], "birefringence": 0.103, "reflectance_below_the_gap": 0.153, "electronic_polarisability_Å3_per_formula_unit": 23.0, "static_permittivity_tensor": [[7.68, 0, 0], [0, 7.68, 0], [0, 0, 7.49]], "electronic_permittivity_tensor": [[5.37, 0, 0], [0, 5.37, 0], [0, 0, 4.9]], "born_charges_e": [{"site": "Cu", "mean": 0.7, "tensor": [[0.79, 0, 0], [0, 0.79, 0], [0, 0, 0.52]]}, {"site": "Mg", "mean": 1.96, "tensor": [[1.8, 0.15, 0], [-0.15, 1.8, 0], [0, 0, 2.29]]}, {"site": "Ga", "mean": 2.61, "tensor": [[2.82, 0, 0], [0, 2.82, 0], [0, 0, 2.21]]}, {"site": "S", "mean": -1.81, "tensor": [[-1.8, -0.14, 0.39], [-0.14, -1.8, 0.39], [0.24, 0.24, -1.83]]}], "infrared_active_frequencies_cm-1": [88, 92, 142, 207, 211, 315, 327, 350, 355, 356], "permittivity_that_each_adds": [0.02, 0.0, 0.0, 0.13, 0.16, 0.7, 0.0, 0.39, 0.68, 0.31], "other_optical_frequencies_cm-1": [150, 279, 280, 334, 375], "highest_polar_longitudinal_frequency_cm-1": 424}, "structure": {"cell": {"a": 5.494, "c": 10.919}, "sites": [["Cu", "2a", 0, 0, 0], ["Mg", "4d", 0, 0.5, 0.25], ["Ga", "2b", 0, 0, 0.5], ["S", "8i", 0.2464, 0.2464, 0.384]], "relaxed_in": "r²SCAN", "starting_structure": "a calculated one, made by putting other elements into a structure from the Materials Project or the Crystallography Open Database and relaxing it with the learned potential PET-OMat"}, "ground_state": {"method": "r²SCAN", "program": "dft", "energy_above_hull_meV_per_atom": 38, "magnetic_order": "none"}, "notes_on_the_results": {"notes": ["The k-mesh may be coarse for the vibrations. It wasn't refined further, since a small error in their forces would change the static permittivity by under 4%.", "Of the 2.41 that the ions add to the mean permittivity, 0.70 comes from the vibration at 315 cm⁻¹ (kinetic energy 49% S, 28% Ga and 23% Mg), 0.68 from that at 355 cm⁻¹ (57% Mg and 41% S) and 0.39 from that at 350 cm⁻¹ (49% Mg and 48% S). The lowest vibration that adds 0.1 or more is at 207 cm⁻¹ (55% S, 27% Mg and 17% Cu), and adds 0.13. The polar vibrations' mean frequency, weighted by what each adds and taken over inverse squares, is 310 cm⁻¹. That leaves out those under 207 cm⁻¹, which together add only 0.02.", "The lowest optical vibration's kinetic energy is 66% Cu and 24% Ga, and the highest one's 58% S and 42% Mg."], "on_the_method": {"known_error": "In our tests against measurements, in r²SCAN, electronic permittivities over 5, in transition metals' compounds, were typically 16% too high (12 crystals), and static ones under 20 in those compounds were 13% off (10, mostly measured at room temperature)."}}, "run_times": {"this_property": ["r²SCAN DFPT Γ-point phonons, permittivity and Born charges with their ground state (8 atoms, 5×5×5 k-mesh, further k-points of its own for the field's response): 28 s on 16 vCPUs (AMD EPYC)."]}}